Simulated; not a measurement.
{"material": "amorphous TiO₂", "defect": "Tl in place of Ti", "method": "These results are calculated by density functional theory, in the hybrid HSE06 unless a key names another functional. The film is modelled by 6 periodic cells, with no surface, which were chosen from 8 for a low energy and a wide gap. First the learned potential PET-MAD-S 1.6 quenched them from the melt at about 50 K/ps, with springs to keep hot anions from pairing. r²SCAN then aged each by keeping whichever of over 100 local disturbances lowered it, and r²SCAN+rVV10 relaxed it to zero stress. Plain r²SCAN then relaxed its atoms once more. Each site is a random Ti atom of a cell. The film only relaxes about the defect, and isn't melted or annealed with it, so an impurity that was there during growth may be bonded otherwise. Our plane-wave PAW DFT code relaxed each charge at fixed volume and spin, first in r²SCAN (500 eV) from distorted starts and from the neighbouring charges' structures, and then in HSE06 (450 eV) from the best of those, at Γ. Spin–orbit coupling and zero-point motion are left out. Charged cells have Kumagai and Oba's correction, and vertical levels that of Gake et al., both in our own code, with the film's dielectric constants from perturbation theory in r²SCAN, at Γ in one to three of its cells.", "known_error": "In our tests, mostly on vacancies, H and main-group guests in oxides and nitrides, a site's thermodynamic level in HSE06 moved by 0.05 eV in VASP at the same structures (root mean square), by 0.2 in a cell four times as large, and by 0.2 with 60% more starts, which moved a mean of six sites by 0.1. Most hardly moved, and a few by 1 eV or more. Those starts moved HSE06's vertical levels by 0.4 eV, and formation energies in both HSE06 and r²SCAN by 0.2, apart from two sites in Si₃N₄. Where we compared them, HSE06's gaps of such cells lay from about 1.5 eV under measured ones (SiO₂ and AlN) to about 1 over (Nb₂O₅), so whether a level near an edge is in a real film's gap isn't settled.", "check_against_measurements": "In HSE06, eleven vertical levels in amorphous oxides were 0.9 eV from measured absorption, photoemission and detrapping energies (root mean square), which misses our bar of 0.6, though an absorption also has the attraction that these leave out. The error in a change was 1.2 eV, against 2.1 for predicting none. HSE06's thermodynamic levels in two silicate glasses failed against redox potentials in melts: under 80% of pairs were in order, and changes were worse than predicting none. A melt compensates each charge and these cells don't, and the errors follow the defect's charge, by about 1 eV for each unit.", "definitions": "A level is the Fermi level at which two relaxed charges are equal in energy, whatever barrier lies between them. A vertical level keeps the atoms of its first charge, and has no attraction between electron and hole. Each method's edges are its own highest filled and lowest empty levels of the same cell with nothing added. They can be tail states, and they and the film's own traps can lie on the miscoordinated atoms that a fast quench leaves. U is the level at which a charge gains an electron less that at which it loses one. It is given only at sites where every carrier is on or beside the defect, and the spin on the Tl changes in both steps with no bond between anions made or broken, so its mean needn't be the difference of the mean levels. A carrier counts as spread if under about half of it lies in a sphere of 15 atoms' volume. So small a cell can't hold a shallow, hydrogen-like state. A state with no unpaired electron is spin-restricted. Each method has its own state of each charge, which is the lowest that it found, except that one with a spread carrier has to be 0.7 eV lower to count, and one with a carrier trapped elsewhere 0.5 eV. Charges that weren't tried can be lower, as the film itself can trap further carriers. A bond is any contact within 0.45 Å of the covalent radii's sum that no third atom bridges at over 80°. Formation energies have the Fermi level at the method's own valence edge, and exchange atoms with hcp Tl and ω-Ti. They leave out what the glass itself gained, where undoing the defect shows a gain. If the Tl held all the change, its formal valence would be the charge plus 4. An atom's spin or share is that in its Voronoi cell.", "charges_tried": ["0", "−1", "−2", "−3"], "site": "1 of 6", "place_angstrom": [4.73, 5.55, 1.94], "bonds_of_the_Ti_that_was_there_in_r2scan": "O at 1.77, O at 1.90, O at 1.95, O at 1.97, O at 1.98 Å", "the_host_cells_atoms_by_number_of_bonds_in_r2scan": {"O": {"2": 14, "3": 55, "4": 3}, "Ti": {"4": 1, "5": 11, "6": 22, "7": 2}}, "structure_before_relaxing_made_from_the_r2scan_host": {"lattice_angstrom": [[10.664, 0.099, 0.021], [0.099, 10.546, 0.112], [0.021, 0.118, 11.075]], "positions_angstrom": {"O1": [8.8, 3.4, 10.56], "O2": [9.72, 7.33, 10.16], "O3": [4.75, 6.49, 8.78], "O4": [3.1, 1.81, 10.62], "O5": [5.94, 9.86, 2.09], "O6": [5.13, 2.06, 8.07], "O7": [6.82, 10.5, 8.27], "O8": [3.29, 4.92, 2.75], "O9": [7.16, 10.32, 5.16], "O10": [10.29, 5.09, 1.02], "O11": [1.79, 2.48, 8.04], "O12": [2.86, 7.14, 7.31], "O13": [4.77, 0.85, 5.67], "O14": [10.26, 10.37, 5.11], "O15": [7.7, 7.9, 4.35], "O16": [4.46, 7.49, 2.28], "O17": [3.17, 9.18, 0.49], "O18": [6.52, 1.99, 11.0], "O19": [8.03, 10.03, 11.21], "O20": [10.56, 7.24, 7.83], "O21": [1.97, 7.42, 9.89], "O22": [2.68, 9.36, 2.98], "O23": [3.44, 0.05, 8.22], "O24": [3.84, 6.53, 4.94], "O25": [1.55, 10.35, 9.68], "O26": [4.18, 1.03, 3.21], "O27": [5.15, 9.0, 4.48], "O28": [8.65, 10.0, 3.05], "O29": [1.54, 6.83, 1.8], "O30": [9.84, 3.79, 7.91], "O31": [1.67, 1.27, 3.7], "O32": [7.6, 3.96, 4.65], "O33": [9.68, 2.14, 3.57], "O34": [9.09, 7.87, 1.73], "O35": [2.23, 4.7, 11.14], "O36": [9.08, 6.11, 3.54], "O37": [8.79, 5.57, 6.03], "O38": [9.51, 9.46, 8.94], "O39": [1.17, 9.17, 7.6], "O40": [0.3, 9.16, 2.86], "O41": [4.83, 3.27, 4.34], "O42": [8.1, 3.45, 1.87], "O43": [4.47, 4.78, 6.66], "O44": [0.3, 9.07, 0.34], "O45": [8.47, 1.62, 6.17], "O46": [6.2, 7.94, 11.08], "O47": [2.41, 3.32, 5.16], "O48": [3.74, 4.14, 9.2], "O49": [6.92, 1.63, 3.42], "O50": [5.19, 10.28, 10.47], "O51": [0.47, 2.68, 10.43], "O52": [5.61, 3.86, 1.54], "O53": [7.49, 5.64, 0.33], "O54": [6.21, 4.44, 9.73], "O55": [10.56, 7.53, 4.98], "O56": [2.18, 8.62, 5.2], "O57": [6.32, 6.72, 5.97], "O58": [9.71, 1.13, 1.04], "O59": [5.24, 8.75, 7.02], "O60": [1.5, 4.92, 8.7], "O61": [6.12, 5.5, 3.34], "O62": [4.41, 6.05, 11.19], "O63": [0.78, 4.79, 3.56], "O64": [0.85, 3.05, 1.94], "O65": [8.29, 8.88, 6.92], "O66": [8.31, 1.38, 9.09], "O67": [10.45, 3.67, 5.52], "O68": [1.2, 5.61, 6.14], "O69": [10.38, 1.09, 7.86], "O70": [7.39, 6.85, 8.74], "O71": [2.15, 0.57, 5.9], "O72": [7.06, 3.81, 7.34], "Ti73": [9.82, 2.92, 1.1], "Ti74": [3.1, 5.91, 9.79], "Ti75": [6.64, 3.42, 3.13], "Ti76": [5.33, 3.8, 8.12], "Ti77": [3.32, 10.65, 10.24], "Ti78": [8.93, 7.76, 8.34], "Ti79": [7.44, 5.97, 4.61], "Ti80": [0.98, 4.05, 7.27], "Ti81": [3.41, 1.68, 4.71], "Ti82": [3.72, 8.1, 3.95], "Ti83": [9.38, 8.11, 3.58], "Ti84": [5.81, 10.7, 3.7], "Ti85": [1.64, 8.59, 1.57], "Ti86": [0.62, 2.85, 3.87], "Ti87": [0.65, 8.61, 9.5], "Ti88": [4.6, 6.89, 6.95], "Ti89": [1.29, 10.05, 4.34], "Ti90": [9.83, 2.5, 9.2], "Ti91": [6.24, 6.41, 10.04], "Ti92": [1.54, 0.41, 7.6], "Ti93": [1.39, 4.95, 1.73], "Ti94": [1.28, 7.54, 6.52], "Ti95": [9.12, 6.42, 0.58], "Ti96": [3.77, 4.58, 4.9], "Ti97": [5.05, 0.29, 7.38], "Ti98": [10.35, 5.62, 4.93], "Ti99": [9.4, 9.91, 1.3], "Ti100": [5.06, 8.83, 0.93], "Ti101": [8.68, 0.77, 4.37], "Ti102": [2.23, 3.2, 9.84], "Ti103": [8.46, 3.6, 6.33], "Ti104": [6.75, 8.65, 5.86], "Ti105": [7.0, 3.58, 0.18], "Ti106": [6.84, 0.49, 10.09], "Ti107": [8.76, 10.77, 7.73], "Tl108": [4.73, 5.55, 1.94]}}, "gap_in_hse06_ev": 4.27, "gap_in_r2scan_ev": 3.01, "levels": [{"charges": "0/−1", "above_valence_edge_in_hse06_ev": 1.23, "below_conduction_edge_in_hse06_ev": 3.04, "above_valence_edge_in_r2scan_ev": 0.58, "notes_on_hse06": ["Here a carrier lies mainly on the film's atoms beyond the defect's first neighbours at charge 0, in a trap that the film has anyway or that the defect made."]}, {"charges": "−1/−2", "above_valence_edge_in_hse06_ev": 3.54, "below_conduction_edge_in_hse06_ev": 0.73, "above_valence_edge_in_r2scan_ev": 2.67}, {"charges": "−2/−3", "above_valence_edge_in_hse06_ev": 2.79, "below_conduction_edge_in_hse06_ev": 1.47, "above_valence_edge_in_r2scan_ev": 2.09}, {"charges": "−1/−3", "above_valence_edge_in_hse06_ev": 3.17, "below_conduction_edge_in_hse06_ev": 1.1, "above_valence_edge_in_r2scan_ev": 2.38}], "vertical_levels": [{"from_charge": "−2", "to_charge": "−1", "above_valence_edge_in_hse06_ev": 2.39, "below_conduction_edge_in_hse06_ev": 1.88}, {"from_charge": "−2", "to_charge": "−3", "above_valence_edge_in_hse06_ev": 3.98, "below_conduction_edge_in_hse06_ev": 0.29}, {"from_charge": "−3", "to_charge": "−2", "above_valence_edge_in_hse06_ev": 1.74, "below_conduction_edge_in_hse06_ev": 2.53}], "u_by_charge_in_hse06_ev": {"−2": -0.74}, "states_in_hse06": [{"charge": "0", "unpaired_electrons": 1, "carriers": "some trapped elsewhere in the film", "lowest_of_the_charges_tried_at_fermi_levels": "below 1.23 eV", "formation_energy_in_r2scan_ev": 8.69, "bonds_of_the_added_Tl": "O at 2.13, O at 2.13, O at 2.16, O at 2.19, O at 2.40 Å", "atoms_with_most_spin": [{"atom": "O60", "spin": 0.61, "from_the_added_atom_angstrom": 5.0, "bonds": "Ti at 2.02, Ti at 2.12, Ti at 2.12 Å"}, {"atom": "O48", "spin": 0.4, "from_the_added_atom_angstrom": 4.0, "bonds": "Ti at 1.92, Ti at 1.99, Ti at 2.08 Å"}], "other_minima": [{"uncorrected_energy_over_this_in_hse06_ev": 0.51, "unpaired_electrons": 1, "carriers": "on or beside the defect"}, {"uncorrected_energy_over_this_in_hse06_ev": 0.71, "unpaired_electrons": 1, "carriers": "on or beside the defect"}], "unpaired_electrons_tried_in_either_method": [1], "starts": {"HSE06": 5, "r²SCAN": 9}, "largest_force_ev_per_angstrom": 0.029, "relaxed_positions_of_atoms_that_moved_over_0.15_angstrom": {"O3": [4.97, 6.31, 8.48], "O6": [5.06, 2.24, 8.0], "O8": [2.98, 4.88, 3.0], "O12": [2.88, 7.02, 7.51], "O16": [4.33, 7.6, 2.25], "O20": [10.48, 7.2, 7.69], "O35": [2.34, 4.56, 11.43], "O41": [4.64, 3.25, 4.32], "O47": [2.32, 3.28, 5.34], "O48": [3.59, 4.27, 9.1], "O52": [5.67, 3.71, 1.5], "O60": [1.65, 4.88, 8.74], "O61": [6.24, 5.4, 3.34], "O62": [4.29, 6.39, 10.74], "O63": [0.59, 4.71, 3.61], "Ti74": [3.1, 6.19, 9.27], "Ti76": [5.35, 4.0, 8.03], "Ti80": [1.04, 3.8, 7.02], "Ti88": [4.68, 6.89, 6.76], "Ti96": [3.6, 4.57, 4.83], "Ti97": [5.04, 0.52, 7.41], "Ti102": [2.23, 3.35, 10.09], "Tl108": [4.52, 5.5, 1.67]}}, {"charge": "−1", "unpaired_electrons": 0, "lowest_of_the_charges_tried_at_fermi_levels": "above 1.23 eV and below 3.17 eV", "formation_energy_in_r2scan_ev": 9.27, "correction_included_in_hse06_ev": -0.04, "bonds_of_the_added_Tl": "O at 2.12, O at 2.12, O at 2.15, O at 2.19, O at 2.43 Å", "unpaired_electrons_tried_in_either_method": [0], "starts": {"HSE06": 1, "r²SCAN": 9}, "largest_force_ev_per_angstrom": 0.015, "relaxed_positions_of_atoms_that_moved_over_0.15_angstrom": {"O3": [5.02, 6.2, 8.43], "O6": [5.11, 2.25, 8.11], "O8": [3.03, 4.88, 2.92], "O12": [2.9, 6.96, 7.52], "O13": [4.71, 0.98, 5.73], "O16": [4.34, 7.61, 2.24], "O20": [10.48, 7.2, 7.67], "O31": [1.51, 1.14, 3.75], "O35": [2.33, 4.58, 11.36], "O41": [4.96, 3.45, 4.15], "O43": [4.45, 4.7, 6.52], "O47": [2.45, 3.19, 5.02], "O52": [5.7, 3.75, 1.47], "O59": [5.21, 8.6, 6.94], "O61": [6.37, 5.52, 3.23], "O62": [4.31, 6.4, 10.68], "O63": [0.64, 4.71, 3.6], "O70": [7.4, 7.0, 8.79], "Ti74": [3.08, 6.09, 9.24], "Ti76": [5.31, 4.05, 8.07], "Ti81": [3.22, 1.52, 4.76], "Ti88": [4.69, 6.82, 6.73], "Ti89": [1.2, 9.93, 4.41], "Ti96": [3.74, 4.53, 4.71], "Ti97": [5.04, 0.61, 7.45], "Ti102": [2.25, 3.36, 9.98], "Tl108": [4.56, 5.53, 1.6]}}, {"charge": "−2", "unpaired_electrons": 1, "carriers": "on or beside the defect", "formation_energy_in_r2scan_ev": 11.94, "correction_included_in_hse06_ev": 0.0, "bonds_of_the_added_Tl": "O at 2.21, O at 2.28, O at 2.33, O at 2.35, O at 2.55 Å", "atoms_with_most_spin": [{"atom": "Tl108", "spin": 0.38}, {"atom": "O62", "spin": 0.12, "from_the_added_atom_angstrom": 2.4, "bonds": "Ti at 1.82, Ti at 2.03, Tl at 2.35 Å"}, {"atom": "O52", "spin": 0.1, "from_the_added_atom_angstrom": 2.3, "bonds": "Ti at 1.85, Ti at 1.89, Tl at 2.28 Å"}], "unpaired_electrons_tried_in_either_method": [1], "starts": {"HSE06": 2, "r²SCAN": 14}, "largest_force_ev_per_angstrom": 0.029, "relaxed_positions_of_atoms_that_moved_over_0.15_angstrom": {"O3": [5.08, 6.15, 8.36], "O6": [5.09, 2.28, 8.13], "O8": [3.0, 4.87, 2.92], "O12": [2.91, 7.0, 7.48], "O13": [4.7, 1.01, 5.74], "O16": [4.29, 7.69, 2.24], "O17": [3.13, 9.32, 0.52], "O18": [6.59, 1.98, 10.84], "O20": [10.46, 7.21, 7.66], "O21": [1.83, 7.48, 9.82], "O31": [1.51, 1.15, 3.74], "O33": [9.64, 2.11, 3.71], "O35": [2.34, 4.6, 11.36], "O41": [4.97, 3.46, 4.14], "O43": [4.44, 4.69, 6.49], "O46": [6.26, 7.88, 11.26], "O47": [2.44, 3.19, 5.01], "O48": [3.67, 4.28, 9.13], "O52": [5.75, 3.55, 1.5], "O53": [7.59, 5.62, 0.21], "O59": [5.21, 8.58, 6.92], "O61": [6.45, 5.45, 3.21], "O62": [4.22, 6.67, 10.49], "O63": [0.61, 4.71, 3.59], "O70": [7.38, 7.03, 8.84], "Ti74": [3.08, 6.14, 9.18], "Ti76": [5.32, 4.09, 8.06], "Ti81": [3.22, 1.53, 4.74], "Ti88": [4.7, 6.8, 6.69], "Ti89": [1.19, 9.95, 4.42], "Ti96": [3.74, 4.54, 4.67], "Ti97": [5.04, 0.65, 7.45], "Ti102": [2.26, 3.4, 9.97], "Tl108": [4.57, 5.5, 1.49]}}, {"charge": "−3", "unpaired_electrons": 0, "carriers": "on or beside the defect", "lowest_of_the_charges_tried_at_fermi_levels": "above 3.17 eV", "formation_energy_in_r2scan_ev": 14.02, "correction_included_in_hse06_ev": 0.06, "bonds_of_the_added_Tl": "O at 2.41, O at 2.45, O at 2.52, Ti at 3.05 Å", "other_minima": [{"uncorrected_energy_over_this_in_hse06_ev": 0.87, "unpaired_electrons": 2, "carriers": "some trapped elsewhere in the film"}], "unpaired_electrons_tried_in_either_method": [0, 2], "starts": {"HSE06": 2, "r²SCAN": 17}, "largest_force_ev_per_angstrom": 0.038, "relaxed_positions_of_atoms_that_moved_over_0.15_angstrom": {"O1": [8.85, 3.3, 10.46], "O3": [5.13, 6.16, 8.35], "O4": [3.15, 1.94, 10.53], "O6": [5.0, 2.32, 8.07], "O7": [6.76, 10.63, 8.22], "O8": [2.86, 4.86, 3.03], "O12": [2.9, 7.04, 7.49], "O16": [4.21, 7.74, 2.24], "O17": [3.08, 9.38, 0.54], "O18": [6.56, 2.0, 10.68], "O20": [10.44, 7.16, 7.58], "O21": [1.77, 7.46, 9.83], "O22": [2.58, 9.45, 3.11], "O32": [7.63, 3.86, 4.76], "O33": [9.65, 2.1, 3.74], "O35": [2.24, 4.66, 11.31], "O41": [4.5, 3.26, 4.35], "O42": [8.34, 3.49, 1.8], "O43": [4.36, 4.73, 6.55], "O46": [6.35, 7.87, 11.34], "O47": [2.2, 3.23, 5.29], "O48": [3.71, 4.4, 9.24], "O52": [5.9, 3.32, 1.53], "O53": [7.62, 5.59, 0.22], "O54": [6.14, 4.53, 9.87], "O59": [5.21, 8.6, 6.92], "O61": [6.41, 5.29, 3.27], "O62": [4.25, 7.09, 10.33], "O63": [0.46, 4.71, 3.56], "O66": [8.45, 1.26, 9.08], "O68": [1.33, 5.58, 6.04], "O70": [7.39, 7.06, 8.89], "Ti73": [9.99, 2.93, 0.95], "Ti74": [3.12, 6.27, 9.21], "Ti75": [6.95, 3.42, 2.97], "Ti76": [5.31, 4.12, 8.07], "Ti80": [1.02, 3.92, 7.18], "Ti87": [0.62, 8.74, 9.62], "Ti88": [4.68, 6.82, 6.7], "Ti96": [3.44, 4.59, 4.81], "Ti97": [5.02, 0.66, 7.45], "Ti102": [2.27, 3.45, 9.89], "Tl108": [4.59, 5.39, 1.43]}}]}